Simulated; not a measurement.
{"formula": "CaSi2O5", "space_group": "C2/c", "property": "relaxed structure and ground state", "method": {"name": "BLYP", "program": "dft", "in_general": "The crystal is relaxed with density functional theory in a plane-wave PAW code, using BLYP, a GGA functional, with spin. DFT starts from a learned potential's guess (PET-MAD or PET-OMat) where that lies near the starting structure, and from the starting structure too where the guess goes far. A few collinear magnetic orders are tried wherever a moment survives, and the relaxation keeps the starting symmetry unless such an order lowers it. All this is at 0 K, for perfectly ordered crystals, without zero-point energy, spin–orbit coupling, a Hubbard U or long-range dispersion forces."}, "values": {"volume_Å3_per_atom": 10.58, "density_g_per_cm3": 3.46, "formation_energy_eV_per_atom": -2.882, "band_gap_eV": 4.71, "least_direct_gap_eV": 4.93, "magnetic_order": "none"}, "structure": {"cell": {"a": 6.505, "b": 8.52, "c": 6.685, "beta": 113.91}, "sites": [["Ca", "4e", 0, 0.3267, 0.25], ["Si", "4a", 0, 0, 0], ["Si", "4e", 0, 0.6843, 0.25], ["O", "4e", 0, 0.0587, 0.25], ["O", "8f", 0.092, 0.202, 0.6028], ["O", "8f", 0.1976, 0.4355, 0.9075]], "relaxed_in": "BLYP", "starting_structure": "a guess that was made from an entry of the Crystallography Open Database, and that a learned potential may have relaxed", "before_relaxation": {"space_group": "C2/c", "cell": {"a": 6.407, "b": 8.484, "c": 6.623, "beta": 113.15}, "sites": [["Ca", "4e", 0, 0.3291, 0.25], ["Si", "4a", 0, 0, 0], ["Si", "4e", 0, 0.686, 0.25], ["O", "4e", 0, 0.0596, 0.25], ["O", "8f", 0.0958, 0.2003, 0.6029], ["O", "8f", 0.1967, 0.4331, 0.9132]]}}, "notes_on_the_results": {"notes": ["Relaxed CaSi₂O₅: space group C2/c, 16 atoms in the primitive cell, 10.58 Å³ per atom, 3.46 g/cm³", "Neighbours: Ca has 9 O (7 at 2.28 to 2.44 and 2 at 3.18 Å) and 1 Si at 3.05 Å [2 more O at 3.41 Å]. Si1 has 6 O (2 at 1.74, 2 at 1.86 and 2 at 1.89 Å) [SiO₆ octahedron]. Si2 has 4 O (2 at 1.65 and 2 at 1.66 Å) [SiO₄ tetrahedron, angles 103 to 111°]. O1 has 2 Si at 1.74 Å (147° apart) and 1 Ca at 2.28 Å. O2 has 2 Si at 1.66 and 1.86 Å (128° apart) and 2 Ca at 2.43 and 2.44 Å. O3 has 2 Si at 1.65 and 1.89 Å (146° apart) and 2 Ca at 2.40 and 3.18 Å. The shortest Si–Si distance is 3.17 Å and Ca–Ca 3.83 Å.", "Formation energy: −2.882 eV per atom, from fcc Ca (space group Fm-3m), Si (space group Fd-3m) and O₂ molecules.", "Magnetism: no moments survive from a start with parallel spins.", "Band gap (BLYP): 4.71 eV, indirect, from a point near k = (0.46, 0, −0.2) to Γ. The least direct gap is 4.93 eV, at Γ. Here k is in the reciprocal axes of the conventional cell."]}, "run_times": {"this_calculation": ["The learned potential PET-MAD, first guess at the structure, which DFT may not use (16 atoms): 13 s on 4 vCPUs (AMD EPYC).", "BLYP single point, 2 runs (16 atoms): 15 s (63 k-points, spin-polarised) and 20 s (252 k-points) on 4 vCPUs (AMD EPYC).", "BLYP relaxation (16 atoms, 63 k-points, 7 steps): 22 s on 4 vCPUs (AMD EPYC).", "BLYP single point with band energies, 3 runs (16 atoms, 63 k-points): from 8 s (bands at 10 k-points) to 25 s (bands at 115 k-points) on 4 vCPUs (AMD EPYC), summing to 42 s.", "Together these used 7.5 vCPU-minutes."]}}